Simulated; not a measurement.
{"formula": "CuMg6CoO8", "space_group": "P4/mmm", "property": "band gap", "method": {"name": "HSE06, without phonons or spin–orbit coupling", "program": "dft", "known_error": "In our tests on 44 magnetic insulators of 3d metals, HSE06 missed the measured gap, mostly an edge of absorption, by 0.7 eV on average, and was usually too wide."}, "notes": ["Whether the gap is direct is left open, since the calculated cell is nearly 8 copies of a smaller one, whose bands it folds together.", "HSE06 can hold up moments and open a false gap in a compound that is really a metal, as many with one d electron or a mixed valence are.", "The remaining notes are on the crystal's structure and ground state.", "r²SCAN binds monovalent Cu in oxides too weakly against divalent Cu and the metal, by about 0.1 eV for each Cu atom in our test against measurement. So it makes Cu₂O unstable against CuO and Cu, though the real one is stable.", "r²SCAN+U can choose the wrong magnetic order, or give one to a crystal that really has none."], "caution": "Some of these results are doubtful; see the notes after them.", "structure": {"cell": {"a": 4.221, "c": 8.386}, "sites": [["Cu", "1a", 0, 0, 0], ["Mg", "1c", 0.5, 0.5, 0], ["Mg", "1d", 0.5, 0.5, 0.5], ["Mg", "4i", 0, 0.5, 0.2481], ["Co", "1b", 0, 0, 0.5], ["O", "2e", 0, 0.5, 0.5], ["O", "2f", 0, 0.5, 0], ["O", "2g", 0, 0, 0.2495], ["O", "2h", 0.5, 0.5, 0.2501]], "relaxed_in": "r²SCAN+U (U = 2.3 eV on Co)", "starting_structure": "a calculated one from the Materials Project"}, "values": {"band_gap_eV": 0.78, "gap_type": null, "least_direct_gap_eV": null, "sizes_of_the_largest_moments_within_atomic_spheres_μB": {"Co": 2.6, "Cu": 0.75}}, "ground_state": {"method": "r²SCAN+U", "program": "dft", "energy_above_hull_meV_per_atom": 21, "band_gap_eV": 0.0, "magnetic_order": "ferrimagnetic"}, "notes_on_the_results": {"notes": ["HSE06's state is the lower of two that were found with the d or f orbitals filled differently, by 1 meV per atom.", "The structure was relaxed as a metal's, since r²SCAN+U leaves it no gap.", "The remaining notes are on the crystal's structure and ground state.", "The ground state's Fermi level lies about 1.2 eV below a gap of about 0.4 eV, with 1 hole between them for every 16 atoms.", "The crystal comes out as a metal with its U, which suits insulators: a U favours moments, and an order of charges or orbitals that would open a gap can be missed."]}, "run_times": {"this_property": ["HSE06 single point with band energies, 3 runs (16 atoms, 128 k-points, spin-polarised): from 71 s (bands at 5 k-points) to 1.8 min (bands at 8 k-points) on 16 vCPUs (AMD EPYC), summing to 4.7 min.", "PBEsol+U single point, 2 runs (16 atoms, 16 k-points, spin-polarised): 7 to 10 s each on 4 vCPUs (AMD EPYC).", "PBEsol+U search for the lowest filling of the orbitals (16 atoms, 16 k-points, spin-polarised, light settings): 60 s on 4 vCPUs (AMD EPYC).", "Together these used 80 vCPU-minutes."]}}